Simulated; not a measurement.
{"what": "Decomposition of NbBr4 in the gas", "formula": "NbBr4", "about": "The first step by which one uncharged molecule falls into two, in the gas, which competes with atomic layer deposition. Routes of several steps, chains of radicals, reactions between molecules and those on surfaces weren't searched, and any of them can be far faster. The molecule is a precursor, a co-reactant or a possible by-product of a cycle that deposits a conductor, and may never have been made. Formulas show which atoms are joined, and no multiple bonds.", "method": {"program": "The DFT code, in Gaussian basis sets, with all electrons and scalar relativity (X2C), but for the values that are marked as in plane waves.", "search": "The learned potential OrbMol-v2 searched each species' shapes, conformers and spins. It also ranked the breaking of every bond outside a ring, and the usual eliminations, in which an atom or group moves through a ring of up to six to another that then leaves. It sought the saddles of up to six with low products. DFT followed the loss of each ligand from a metal, and what the potential found likeliest of the rest. Retro-ene steps, those that break two bonds of a ring, and most within one alkyl group weren't searched.", "structures": "The lowest few forms of each low spin, and the saddles, were relaxed in PBE0-D3(BJ), which also gave the harmonic vibrations. That used x2c-TZVPPall on C and H, and the energies' basis on other atoms.", "energies": "Single points on those structures, each with a search for lower electronic states, in x2c-TZVPPall (quadruple zeta from K on) with added diffuse functions, and with no counterpoise correction. Open shells are unrestricted, and so is a singlet where that lowers it. Each species has the spin that is lowest in ωB97M-V, which is the main method, and a saddle has the molecule's. ωB97M(2) is a double hybrid, which can fail badly for a partly filled d shell.", "CCSD(T)": "On restricted Hartree–Fock orbitals, in x2c-TZVPPall, plus MP2's change on going to x2c-QZVPPall with added diffuse functions. Hf to Hg instead have cc-pwCVTZ-PP and cc-pwCVQZ-PP, with core potentials. The valence is correlated, with any shells just under it. It isn't extrapolated to a complete basis.", "plane_waves": "Four functionals that are used on metals' surfaces are shown for comparison, and enter no rate. They are PAW single points on the same structures and spins, with 10 Å or more between periodic images, and cutoffs centred on 510 or 570 eV. RPBE has no dispersion, and optB88-vdW is close kin to rev-vdW-DF2, so their agreement shows little.", "thermal_terms": "An ideal gas of rigid rotors with unscaled harmonic vibrations, in one conformer. The entropy of modes under about 100 cm⁻¹ is damped by Grimme's formula. All the methods share these terms, and the spin–orbit shift.", "charges_and_bond_orders": "Intrinsic charges come from the DFT code's own form of intrinsic atomic orbitals, and bond orders are Wiberg–Mayer indices in similar orbitals.", "rates": "A channel with a saddle has transition-state theory's rate, with no tunnelling. One without is a rough ceiling, as no path was calculated: the equilibrium constant, times the rate at which its products would rejoin at every collision of hard spheres 5 Å across. That ceiling and kT/h cap every channel. A barrier to rejoining, a change of spin or the need to line up can make the real rate lower by powers of ten. Each is then slowed to 100 Pa of N2 by Lindemann and Hinshelwood's formula, with strong collisions and harmonic states. They're forward rates alone, and an error of 10 kJ/mol changes one 8-fold at 300 °C. The shared entropies' error can be tenfold too, and isn't in the spread."}, "check_against_measurements": "On 30 measured transition metals' bond enthalpies (nearly all to F, Cl or methyl, and none of them to Zr or Hf), ωB97M-V is off by a mean of 18 kJ/mol (4.8%), and passes the marks that were set beforehand. Those had too few cases like this molecule's fastest channel to check it. Against 5 measured rates of silanes' and aluminium alkyls' eliminations at high pressure, the rates were off by a mean factor of 18.1 in ωB97M-V, 19.8 in PBE0-D3(BJ) and 86.0 in r²SCAN-D4. As free-energy barriers, in ωB97M-V, 8 differences between them of over 0.2 eV (0.68 on average) were 29% off, and 100% had the right sign. So ωB97M-V missed our pass mark (tenfold, with differences under 50% off and 85% right in sign). No transition metal's rate was checked, nor the slowing at low pressure.", "searched": {"starts_of_the_molecule": 20, "channels_ranked_by_the_learned_potential": 2, "saddles_sought": 0, "saddles_that_it_found": 0}, "channels": [{"reaction": "NbBr4 → NbBr3 + Br", "how": "a ligand leaves the metal", "products_less_the_molecule": {"enthalpy_at_298_K_kJ_per_mol": {"ωB97M-V": 321.0, "PBE0-D3(BJ)": 340.1, "r²SCAN-D4": 352.1, "ωB97M(2)": 340.8, "CCSD(T)": 336.5}, "agreement": "They agree on its sign, and span 31 kJ/mol, or 10% of ωB97M-V's.", "the_same_in_plane_waves": {"rev-vdW-DF2": 361.2, "r²SCAN+rVV10": 356.1, "optB88-vdW": 358.5, "RPBE": 325.1}, "spin–orbit_shift_within_those_kJ_per_mol (self-consistent two-component PBE0's)": -15.7, "PBE0-D3(BJ)_entropy_at_298_K_and_1_bar_J_per_mol_K": 146}, "ceiling_on_the_forward_rate_at_300_°C": {"log10_per_s_in_100_Pa_of_N2": {"ωB97M-V": -13.0, "PBE0-D3(BJ)": -14.5, "r²SCAN-D4": -15.5, "ωB97M(2)": -14.6, "CCSD(T)": -14.2}, "in_ωB97M-V": {"at_high_pressure": {"log10_per_s": -11.8, "Arrhenius_energy_kJ_per_mol": 321, "log10_of_the_prefactor_per_s": 17.5}, "log10_of_the_share_of_10_Pa_of_this_reactant_that_this_step_alone_would_split_at_equilibrium": -8.7}}}], "these_channels_together": {"conditions": "10 Pa of the vapour in 100 Pa of N2. In ωB97M-V at 300 °C the fastest is NbBr4 → NbBr3 + Br, which has only a ceiling. It's for single molecules, with no oligomer counted.", "fastest_of_them_at_300_°C": "the same in every method", "log10_of_the_ceiling_on_the_forward_rate_per_s": {"100 °C": {"ωB97M-V": -27.7, "PBE0-D3(BJ)": -30.3, "r²SCAN-D4": -32.0, "ωB97M(2)": -30.4, "CCSD(T)": -29.9}, "200 °C": {"ωB97M-V": -18.7, "PBE0-D3(BJ)": -20.6, "r²SCAN-D4": -21.9, "ωB97M(2)": -20.7, "CCSD(T)": -20.3}, "300 °C": {"ωB97M-V": -13.0, "PBE0-D3(BJ)": -14.5, "r²SCAN-D4": -15.5, "ωB97M(2)": -14.6, "CCSD(T)": -14.2}, "400 °C": {"ωB97M-V": -9.1, "PBE0-D3(BJ)": -10.4, "r²SCAN-D4": -11.2, "ωB97M(2)": -10.4, "CCSD(T)": -10.1}}, "spread_across_methods_in_powers_of_ten": {"100 °C": 4.3, "200 °C": 3.2, "300 °C": 2.6, "400 °C": 2.1}, "°C_at_which_the_ceiling_on_the_forward_rate_reaches_0.01_per_s": {"ωB97M-V": 740, "PBE0-D3(BJ)": "over 800", "r²SCAN-D4": "over 800", "ωB97M(2)": "over 800", "CCSD(T)": 790}, "°C_at_which_NbBr4 → NbBr3 + Br_alone_would_split_1%_of_10_Pa_of_its_reactant_at_equilibrium": {"ωB97M-V": 775, "PBE0-D3(BJ)": "over 800", "r²SCAN-D4": "over 800", "ωB97M(2)": "over 800", "CCSD(T)": "over 800"}}, "species": [{"species": "NbBr4", "spin_in_ωB97M-V": "doublet", "spins_relaxed_in_DFT": ["doublet"], "in_PBE0-D3(BJ)": {"ligands": [{"ligand": "Br", "count": 4, "distances_Å": {"Nb–Br": [2.41]}, "summed_bond_order": 1.09, "intrinsic_charge_e": -0.25}], "centre's_charge_e": {"intrinsic": 1.01, "Bader": 1.91}, "dipole_moment_D": 0.0, "highest_filled_level_eV": -6.22, "orbital_gap_eV": 2.4, "zero_point_energy_kJ_per_mol": 9.0, "entropy_at_298_K_J_per_mol_K": 412, "atoms_Å": "Nb 0.000 0.000 0.000; Br 1.977 -1.316 0.415; Br -1.567 -0.564 1.742; Br -0.702 -0.504 -2.250; Br 0.289 2.391 0.097"}}, {"species": "NbBr3", "spin_in_ωB97M-V": "triplet", "spins_relaxed_in_DFT": ["singlet", "triplet"], "other_low_spins'_electronic_energies_over_it_kJ_per_mol": {"broken-symmetry singlet": {"ωB97M-V": 19.2, "PBE0-D3(BJ)": 24.0, "r²SCAN-D4": 18.3, "ωB97M(2)": 22.4}}, "in_PBE0-D3(BJ)": {"ligands": [{"ligand": "Br", "count": 1, "distances_Å": {"Nb–Br": [2.407]}, "summed_bond_order": 1.09, "intrinsic_charge_e": -0.29}, {"ligand": "Br", "count": 2, "distances_Å": {"Nb–Br": [2.426]}, "summed_bond_order": 1.04, "intrinsic_charge_e": -0.32}], "centre's_charge_e": {"intrinsic": 0.92, "Bader": 1.59}, "atoms_Å": "Nb 0.000 0.000 0.000; Br -1.072 2.131 0.320; Br -0.631 -1.623 -1.690; Br 1.858 -0.818 1.329"}}, {"species": "Br", "spin_in_ωB97M-V": "doublet"}], "relaxed_again_in_plane_waves": {"method": "From the same search, relaxed in rev-vdW-DF2 with the spin held, and with vibrations by finite differences. Its entropy is harmonic, at 1 bar, with softer modes raised to 50 cm⁻¹.", "species": [{"species": "NbBr4", "in_rev-vdW-DF2": {"spin": "doublet", "entropy_at_298_K_J_per_mol_K": 434, "wavenumbers_cm⁻¹_(imaginary_as_negative)": "47 54 58 72 72 227 292 317 317"}}]}, "run_times": ["search over shapes, conformers and spins, with the learned potential OrbMol-v2, 2 runs (4 to 5 atoms): 16 to 27 s each on 4 vCPUs (AMD EPYC, Intel Xeon).", "rev-vdW-DF2 relaxations and vibrations in plane waves, in the DFT code (5 atoms): 1,419 s on 8 vCPUs (AMD EPYC).", "single points in four functionals in plane waves, in the DFT code, 4 runs (1 to 5 atoms): 147 to 257 s each on 8 vCPUs (AMD EPYC).", "PBE0-D3(BJ) relaxations and vibrations, in the DFT code (5 atoms): 1,765 s on 8 vCPUs (AMD EPYC).", "single points in four functionals, with PBE0's charges and bond orders, in the DFT code (5 atoms): 292 s on 8 vCPUs (AMD EPYC).", "survey of the ways to fall apart, with the learned potential OrbMol-v2 (5 atoms): 23 s on 4 vCPUs (AMD EPYC).", "PBE0 single points without and with spin–orbit coupling, in the DFT code, 3 runs (2 to 5 atoms): 3 to 189 s each on 4 vCPUs (AMD EPYC).", "CCSD(T) in a triple-zeta basis, and MP2 in a quadruple-zeta one, in the DFT code, 2 runs (4 to 5 atoms): 391 to 1,107 s each on 16 vCPUs (AMD EPYC).", "PBE0-D3(BJ) relaxations and vibrations, in the DFT code, 2 runs (1 to 4 atoms): 6 to 8,549 s each on 4 vCPUs (AMD EPYC).", "single points in four functionals, with PBE0's charges and bond orders, in the DFT code, 3 runs (1 to 4 atoms): 5 to 405 s each on 4 vCPUs (AMD EPYC).", "CCSD(T) in a triple-zeta basis, and MP2 in a quadruple-zeta one, in the DFT code (1 atoms): 4 s on 4 vCPUs (AMD EPYC)."]}